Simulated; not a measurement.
{"formula": "MgGaAs", "space_group": "C2", "property": "spin–orbit splittings at the band edges", "method": {"name": "r²SCAN with spin–orbit coupling", "program": "dft", "known_error": "In our tests on 11 semiconductors with no atom heavier than tellurium, r²SCAN's split-off energies were typically 5% under the measured ones (in Carrier and Wei, arXiv:cond-mat/0403409), while its gaps are usually too narrow, and its spin splittings have had only one test against measurement (Sakano et al., arXiv:1205.3005)."}, "notes": ["The bands, and so the gap, were made self-consistent with spin–orbit coupling, with no atom moved.", "Coordinates of k are in the reciprocal axes of the conventional cell."], "caution": "The crystal's structure or ground state is in some doubt; see the notes after the results.", "structure": {"cell": {"a": 7.859, "b": 4.545, "c": 7.936, "beta": 108.54}, "sites": [["Mg", "4c", 0.2322, 0, 0.1499], ["Ga", "4c", 0.1925, 0.0612, 0.5131], ["As", "4c", 0.0868, 0.998, 0.785]], "relaxed_in": "r²SCAN", "starting_structure": "a calculated one from the Alexandria database"}, "values": {"r²SCAN_gap_without_the_coupling_eV": 0.33, "r²SCAN_gap_with_the_coupling_eV": 0.32, "valence_top_at": "near k = (0.5, 0, −0.31)", "conduction_bottom_at": "zone-boundary point k = (1, 0, 0)", "valence_spin_splitting_meV": 12, "conduction_spin_splitting_meV": 0, "conduction_spin_splitting_coefficient_α_eV_Å": 0.08}, "ground_state": {"method": "r²SCAN", "program": "dft", "energy_above_hull_meV_per_atom": 117, "magnetic_order": "none"}, "notes_on_the_results": {"notes": ["Without the coupling, neither edge is a threefold level that lies clear of the other bands, so no split-off energy is given.", "Spins at the valence edge: the band's two branches lie 12 meV apart, with their spins along [3 0 −2]. The edge is a valley away from the k-points at which time reversal makes them meet, so it has no linear coefficient. Of such points the band comes nearest to the edge at the zone-boundary point k = (1, 0, −0.5), 291 meV lower, near which its branches part by 2αk, with α of 0.10 eV Å roughly along [1 0 2] and next to nothing across it.", "Spins at the conduction edge: the band's two branches lie within 1 meV of each other. Near the zone-boundary point k = (1, 0, 0) they part by 2αk, with a linear coefficient α of 0.08 eV Å along [0 1 0] and next to nothing across it. The spins keep mostly to one axis, along [0 1 0]. Their component along it makes up 94% of their squared length, with each direction of k weighted by its splitting squared. Rashba's pattern makes up 0% of the spins' squared length, with the same weights.", "The remaining notes are on the crystal's structure and ground state.", "In r²SCAN, a gap as narrow as this crystal's is often half the real one, or less."]}, "run_times": {"this_property": ["r²SCAN+SOC single point with band energies (6 atoms, 108 k-points, with a search for the band edges over many further k-points): 16 s on 16 vCPUs (AMD EPYC)."]}}